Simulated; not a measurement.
{"formula": "Ba2ZnBi2", "space_group": "Ibam", "property": "point defect", "of": {"defect": "Zn on Bi's site"}, "method": {"name": "r²SCAN+rVV10 supercell at one k-point, searched from several starting structures in PBEsol, corrected for its size, and set against HSE06's band edges", "program": "VASP 6.6.1, with our DFT code for the band edges and the permittivity, and pydefect 0.10.1 for the correction"}, "notes": ["Charges from +3 to −3 were calculated, in a supercell of 50 atoms whose images lie 13.4 Å apart. There, at one mean-value k-point, away from Γ, VASP relaxed 23 defect structures with PBEsol, and then, with r²SCAN+rVV10, the best at each charge that the defect held. A relaxation stops, often at its first step in the second functional, once it is predicted to gain under 4 meV more in the first or 8 meV in the second, and that gain is counted. One that runs out of steps may have up to 50 meV left. The size correction (after Kumagai and Oba) uses a static permittivity of 17 to 26 by axis.", "The remaining notes are on the crystal's structure and ground state.", "Without spin–orbit coupling, the gap in r²SCAN+rVV10 of a compound of Pb, Bi or Po can be far wider than the real one, as it is in PbTe and Bi₂Te₃.", "With spin–orbit coupling a gap in r²SCAN+rVV10 is usually too narrow, so it needn't be nearer the real one than the gap without."], "caution": "Some of these results are doubtful; see the notes after them.", "values": {"host_band_gap_eV": 0.55, "stable_charges": [1, 0, -1], "transition_levels": [{"charges": "+1/0", "above_valence_band_eV": 0.26, "below_conduction_band_eV": 0.29}, {"charges": "0/-1", "above_valence_band_eV": 0.4, "below_conduction_band_eV": 0.15}], "formation_energy_with_fermi_level_at_valence_band_top_eV": {"+2": 1.92, "+1": 1.62, "0": 1.88, "-1": 2.29, "-2": 3.04}, "formation_energy_with_fermi_level_in_mid_gap_eV": 1.88, "growth_for_these_energies": {"favours_the_defect": "most", "chemical_potentials_from_elements_at_0_K_eV": {"Zn": -0.12, "Bi": -0.75}, "in_equilibrium_with": ["solid BaZn₁₃ from the Materials Project", "solid Ba₅Bi₄ (structure by analogy)"]}, "opposite_growth": {"chemical_potentials_from_elements_at_0_K_eV": {"Zn": -0.07, "Bi": -0.14}, "in_equilibrium_with": ["solid Ba₂Bi₃ from the Materials Project"], "adds_to_formation_energy_eV": 0.57}, "unpaired_electrons": {"+1": null, "0": 1, "-1": 0}, "capture_of_a_carrier": {"charge_before": 1, "captures": "electron", "zero_phonon_line_eV": 0.29, "relaxation_energy_eV": 0.17, "mean_phonon_energy_meV": 11, "huang_rhys_factor": 15.2, "classical_barrier_to_nonradiative_capture_eV": 0.02, "emission_peak_if_radiative_eV": null, "emission_width_at_300_K_eV": null}}, "structure": {"cell": {"a": 7.299, "b": 14.372, "c": 7.096}, "sites": [["Ba", "8j", 0.207, 0.3647, 0], ["Zn", "4a", 0, 0, 0.25], ["Bi", "8j", 0.2088, 0.1129, 0]], "relaxed_in": "r²SCAN+rVV10", "starting_structure": "a measured one from the Crystallography Open Database"}, "ground_state": {"method": "r²SCAN+rVV10", "program": "our DFT code", "energy_above_hull_meV_per_atom": 0, "magnetic_order": "none"}, "notes_on_the_results": {"notes": ["Aligned by the mean electrostatic potential, HSE06's valence-band top lies 0.12 eV below r²SCAN+rVV10's, and its conduction-band bottom 0.16 eV above r²SCAN+rVV10's, whose gap is 0.27 eV with the supercell's settings. Spin–orbit coupling is left out, and may narrow that gap by up to about 1 eV. Unless it is said below, a deep level stays put while those edges move, so its depth changes by that edge's shift.", "At a charge of −1, it has 2 Zn at 2.60 Å and 6 Ba at 3.49 to 3.71 Å, where Bi had 2 Zn at 2.85 Å and 6 Ba at 3.62 to 3.68 Å. At a charge of 0, with one unpaired electron and 67% of the atoms' spin on four Bi and three Zn, it has 2 Zn at 2.62 Å and 6 Ba at 3.58 to 3.69 Å, where Bi had 2 Zn at 2.85 Å and 6 Ba at 3.62 to 3.68 Å. At a charge of +1, it has 2 Zn at 2.66 Å and 6 Ba at 3.60 to 3.80 Å, where Bi had 2 Zn at 2.85 Å and 6 Ba at 3.62 to 3.68 Å.", "At a charge of +1 the defect can capture an electron from the conduction-band bottom, which frees 0.29 eV. The atoms then move, by 4.5 amu^½ Å in mass-weighted distance, and give 0.17 eV to phonons, so the emission peaks at 0.12 eV. Of that relaxation, 0.05 eV is the correction for the cell's size, mostly for the ions' polarisation beyond it. The motion and its forces are only those within the cell. By the forces that set off that motion, the phonons' mean energy is 11 meV, and so the Huang–Rhys factor is 15. That makes the band 0.10 eV wide at half its height in the cold, and 0.22 eV at 300 K. The two states' parabolas cross 0.02 eV up, which is the classical barrier to capture without light. Any error in HSE06's gap passes into these energies. Stiff modes rule the phonons' mean energy, so the Huang–Rhys factor is a lower bound. By these energies so much of what the capture frees goes to phonons that it would hardly give light, so its peak and width are only for information. In our tests in GaN, this method's emission peaks were 0.15 to 0.9 eV too low.", "The spin isn't settled, since with two unpaired electrons the charge of +1 lies only about 0.06 eV higher than with none. Not every starting structure settled in the search for a distortion that traps a hole at a charge of −1, so a lower state at a charge of 0 may have been missed.", "These numbers aren't settled, and are only for information. With the Fermi level at the valence-band top, the formation energy came out at 2.47 eV at a charge of +3.", "With the Fermi level at the valence-band top, the formation energy is 4.61 eV at a charge of −3. By these runs that charge is never stable, and in a larger cell the defect may not keep it.", "At a charge of +2 and −2, where it isn't stable, the last carriers may be the band's own, which only so small a cell holds near the defect. The level (0/−1) lies inside r²SCAN's own conduction band, and would leave the gap if it moved with that edge to HSE06's. The charge 0 is stable by only 0.07 eV, which is within this method's error, so it may not be stable at all. Each charge's spin was chosen at a k-point that splits degenerate levels, and in PBEsol unless another came close there, so a higher one may be the true one. Only the nearest neighbours are listed, so longer bonds may be left out.", "The remaining notes are on the crystal's structure and ground state.", "Spin–orbit coupling takes the ground state's density of states at the Fermi level from 0.00 to 0.07 per eV per atom."], "on_the_method": {"known_error": "This sort of defect wasn't checked systematically, but donors' levels deeper than 0.1 eV were 0.4 eV from measured ones on average, and anion vacancies' 0.6 eV; formation energies were 0.5 eV off for Schottky and Frenkel pairs, nearly all in halides, and a like calculation of neutral oxygen vacancies was 0.8 eV off."}}, "run_times": {"this_property": ["Our DFT code, r²SCAN single point, 2 runs (10 atoms): 9 s (32 k-points) and 12 s (120 k-points) on 4 vCPUs (AMD EPYC).", "Our DFT code, r²SCAN single point with band energies (10 atoms, 72 k-points, bands at 80 k-points): 10 s on 16 vCPUs (AMD EPYC).", "Our DFT code, r²SCAN single point with band energies (10 atoms, 72 k-points, bands at 22 k-points): 17 s on 4 vCPUs (AMD EPYC).", "Our DFT code, HSE06 single point with band energies (10 atoms, 48 k-points, bands at 2 k-points): 96 s on 16 vCPUs (Intel Xeon).", "Our DFT code, r²SCAN single point with band energies (10 atoms, 48 k-points, bands at 4 k-points): 13 s on 4 vCPUs (Intel Xeon Platinum 8488C).", "Our DFT code, r²SCAN DFPT Γ-point phonons, permittivity and Born charges with their ground state (10 atoms, 120 k-points, 7×7×7 k-mesh for the density and further k-points of its own for the field's response): 11 s on one H100 GPU.", "pydefect, finite-size charge corrections, 28 runs: 2 to 4 s each on 4 vCPUs, summing to 74 s.", "Its runs, timed or not, include those on the perfect crystal, and any on an element, but not those behind its hull of competing phases."]}}